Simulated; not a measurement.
{"formula": "Sr3Mg2Cu2As4", "space_group": "P-3m1", "property": "point defect", "of": {"defect": "La on Sr's site", "site": ["Sr", "1a", 0, 0, 0]}, "method": {"name": "r²SCAN supercell at one k-point, searched from several starting structures in PBEsol, corrected for its size, and set against HSE06's band edges", "program": "VASP 6.6.1, with our DFT code for the band edges and the permittivity, and pydefect 0.10.1 for the correction"}, "notes": ["Each charge's spin was chosen at a k-point that splits degenerate levels, and in PBEsol unless another came close there, so a higher one may be the true one. Only the nearest neighbours are listed, so longer bonds may be left out."], "caution": "Some of these results are doubtful; see the notes after them.", "structure": {"cell": {"a": 4.317, "c": 15.979}, "sites": [["Sr", "1a", 0, 0, 0], ["Sr", "2c", 0, 0, 0.265], ["Mg", "2d", "1/3", "2/3", 0.4405], ["Cu", "2d", "1/3", "2/3", 0.867], ["As", "2d", "1/3", "2/3", 0.1325], ["As", "2d", "1/3", "2/3", 0.6113]], "relaxed_in": "r²SCAN", "starting_structure": "a calculated one from the Alexandria database"}, "values": {"host_band_gap_eV": 1.0, "stable_charges": [1, 0], "further_charges_may_be_stable": true, "transition_levels": [{"charges": "+1/0", "above_valence_band_eV": null, "below_conduction_band_eV": null}], "formation_energy_with_fermi_level_at_valence_band_top_eV": {"+1": 0.28, "0": null}, "formation_energy_with_fermi_level_in_mid_gap_eV": 0.78, "unpaired_electrons": {"+1": 0, "0": 1}}, "ground_state": {"method": "r²SCAN", "program": "our DFT code", "energy_above_hull_meV_per_atom": 7, "magnetic_order": "none"}, "notes_on_the_results": {"notes": ["Charges from +1 to −3 were calculated, in a supercell of 77 atoms whose images lie 11.4 Å apart. There, at one mean-value k-point, away from Γ, VASP relaxed 19 defect structures with PBEsol, and then, with r²SCAN, the best at each charge that the defect held. A relaxation stops, often at its first step in the second functional, once it is predicted to gain under 4 meV more in the first or 8 meV in the second, and that gain is counted. One that runs out of steps may have up to 50 meV left. The size correction (after Kumagai and Oba) uses a static permittivity of 15.8 to 16.1 by axis. Of two sites it is on the one that is lowest at a charge of +1, by 0.06 eV in PBEsol. Its other charges were started only there, and on another site its levels may differ.", "Aligned by the mean electrostatic potential, HSE06's valence-band top lies 0.31 eV below r²SCAN's, and its conduction-band bottom 0.11 eV above r²SCAN's, whose gap is 0.58 eV with the supercell's settings. Unless it is said below, a deep level stays put while those edges move, so its depth changes by that edge's shift.", "At a charge of +1, it has 6 As at 3.21 Å, 6 Cu at 3.23 to 3.26 Å and 8 Sr at 4.25 to 4.35 Å, where Sr had 6 Cu at 3.27 Å, 6 As at 3.27 Å and 8 Sr at 4.24 to 4.32 Å. At a charge of 0, with one unpaired electron and 34% of the atoms' spin on one La, it has 6 Cu at 3.20 to 3.26 Å, 6 As at 3.23 Å and 8 Sr at 4.25 to 4.34 Å, where Sr had 6 Cu at 3.27 Å, 6 As at 3.27 Å and 8 Sr at 4.24 to 4.32 Å. At a charge of −1, with two unpaired electrons and 35% of the atoms' spin on one La, it has 6 Cu at 3.22 to 3.24 Å, 6 As at 3.27 Å and 8 Sr at 4.25 to 4.30 Å, where Sr had 6 Cu at 3.27 Å, 6 As at 3.27 Å and 8 Sr at 4.24 to 4.32 Å.", "These energies put the crystal 7 meV per atom above its competing phases of other formulas, which is within the functional's error, so it is taken as level with them, which narrows the chemical potentials' range or fixes them.", "The following capture's numbers are only for information, and aren't settled, since the energy of one of its two charges isn't. At a charge of 0 the defect can capture a hole from the valence-band top, which frees 0.66 eV. The atoms then move, by 1.2 amu^½ Å in mass-weighted distance, and give 0.09 eV to phonons, so the emission peaks at 0.58 eV. Of that relaxation, 0.04 eV is the correction for the cell's size, mostly for the ions' polarisation beyond it. The motion and its forces are only those within the cell. They relax too little within the cell for the phonons' energy to be told from noise, but by a classical estimate the band is 0.16 eV wide at half its height at 300 K. As it came, that energy is 20 meV, for a Huang–Rhys factor of 4.5, which is only for information. The two states' parabolas cross 0.94 eV up, which is the classical barrier to capture without light. Any error in HSE06's gap passes into these energies.", "Where La has a partly filled d or f shell, its levels are less sure, since r²SCAN misplaces such a shell. The spin isn't settled, since with no unpaired electrons the charge of −1 lies only about 0.09 eV higher than with two.", "At a charge of 0 the electron settles on La, whose empty 4f levels r²SCAN puts too low, so that charge's energy and levels aren't settled. At a charge of −1 the electron settles on La, whose empty 4f levels r²SCAN puts too low, so that charge's energy and levels aren't settled. Whether a charge more negative than 0 is stable isn't known, since that turns on an energy that this method can't give.", "These numbers aren't settled, and are only for information. With the Fermi level at the valence-band top, the formation energy came out at 0.95 eV at a charge of 0, 1.88 eV at −1, 3.15 eV at −2 and 4.92 eV at −3. Counted from the valence-band top, the runs put the level (+1/0) at 0.67 eV and the level (0/−1) at 0.93 eV.", "The remaining notes are on the crystal's structure and ground state.", "At its size, the gap in r²SCAN is typically 20 to 40% too narrow, by our tests, and can be under half the real one."], "on_the_method": {"known_error": "Twenty donors' levels were 0.15 eV from measured ones on average, but the seven deeper than 0.1 eV were 0.4 off and the worst 1.4; formation energies were 0.5 eV off for Schottky and Frenkel pairs, nearly all in halides, and a like calculation of neutral oxygen vacancies was 0.8 eV off."}}, "run_times": {"this_property": ["Our DFT code, r²SCAN single point (11 atoms, 54 k-points): 9 s on 4 vCPUs (AMD EPYC).", "Our DFT code, HSE06 single point with band energies, 2 runs (11 atoms, 98 k-points, bands at 1 k-point): 71 to 73 s each on 16 vCPUs (AMD EPYC).", "Our DFT code, r²SCAN single point with band energies (11 atoms, 98 k-points, bands at 4 k-points): 9 s on 4 vCPUs (AMD EPYC).", "Our DFT code, r²SCAN DFPT Γ-point phonons, permittivity and Born charges with their ground state (11 atoms, 98 k-points, 242-point k-mesh for the density and further k-points of its own for the field's response): 2.4 min on 16 vCPUs (AMD EPYC).", "pydefect, finite-size charge corrections, 24 runs: 2 to 3 s each on 4 vCPUs (AMD EPYC), summing to 59 s.", "Its runs, timed or not, include those on the perfect crystal, and any on an element, but not those behind its hull of competing phases."]}}